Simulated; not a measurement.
{"formula": "Ca2CuGa3", "space_group": "Cm", "property": "plasma frequency and Fermi velocity", "method": {"name": "r²SCAN", "program": "The DFT code and BoltzTraP2 26.3.1", "known_error": "In our tests on 28 metals, its plasma frequencies missed the measured ones by 13% in the median and were mostly too high, most of all in the magnets Fe and FeSn, at 1.7 and 2.6 times the measured."}, "notes": ["BoltzTraP2 interpolated the bands from 485 irreducible k-points. The sums over the Fermi surface are at 300 K, without spin–orbit coupling. The plasma frequency is Drude's, unscreened. All electrons are taken to have one mean free path λ, which isn't calculated. Correlations that make electrons heavier are left out."], "structure": {"cell": {"a": 10.512, "b": 4.372, "c": 7.216, "beta": 132.99}, "sites": [["Ca", "2a", 0, 0, 0], ["Ca", "2a", 0.0935, 0, 0.5946], ["Cu", "2a", 0.3802, 0, 0.5711], ["Ga", "2a", 0.3845, 0, 0.1989], ["Ga", "2a", 0.7006, 0, 1.0043], ["Ga", "2a", 0.7188, 0, 0.4093]], "relaxed_in": "r²SCAN", "starting_structure": "a calculated one from the Alexandria database"}, "values": {"plasma_frequency_eV": 4.07, "rms_fermi_velocity_1e5_m_per_s": 5.03, "resistivity_times_mean_free_path_1e-16_ohm_m2": 17.3, "lowest_plasma_frequency_eV": 3.28, "highest_plasma_frequency_eV": 4.87, "resistivity_times_mean_free_path_along_best_axis_1e-16_ohm_m2": 12.4, "resistivity_times_mean_free_path_along_worst_axis_1e-16_ohm_m2": 23.8}, "ground_state": {"method": "r²SCAN", "program": "dft", "energy_above_hull_meV_per_atom": 0, "magnetic_order": "none"}, "notes_on_the_results": {"notes": ["The plasma frequency is 4.87 eV along b, 3.91 at 12° from the normal to the bc plane and 3.28 at 12° from c, with a root mean square of 4.07. On their own k-mesh, these sums have 0.51 states per eV and atom at the Fermi level.", "The resistivity times λ is 12.4 × 10⁻¹⁶ Ω m² along b, 19.8 at 8° from a and 23.8 at 8° from the normal to the ab plane, with a harmonic mean of 17.3."]}, "run_times": {"this_property": ["r²SCAN single point with band energies (6 atoms, 360 k-points, bands at 163 k-points): 42 s on 4 vCPUs (AMD EPYC).", "r²SCAN single point with band energies, 2 runs (6 atoms, 360 k-points): 17 s (bands at 320 k-points) and 23 s (bands at 485 k-points) on 16 vCPUs (AMD EPYC).", "BoltzTraP2, band interpolation and Boltzmann transport, 2 runs (6 atoms, 3 bands): 8 s (485 irreducible k-points) and 9 s (163 irreducible k-points) on 4 vCPUs (AMD EPYC).", "Together these used 15 vCPU-minutes."]}}